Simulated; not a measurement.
{"formula": "TaCoGa", "space_group": "P-62m", "property": "magnetic ordering temperature, exchange couplings and magnons", "method": {"name": "r²SCAN linear response, with a classical Monte Carlo", "program": "The DFT code and UppASD 6.0.2"}, "notes": ["The spins are turned slightly, with all the electrons free to relax, and the energy is mapped on E = −Σ J e·e over pairs of unit vectors, so a positive J favours parallel spins.", "The Curie–Weiss temperature is much rougher than an ordering temperature, and can have the wrong sign where couplings compete.", "A coupling's neighbours are the number of such pairs that an atom of its first site has, on average.", "An element's sites are numbered as they come in the structure.", "The values leave out spin–orbit coupling.", "The remaining notes are on the crystal's structure and ground state.", "r²SCAN puts the magnetic metals Cr, Fe and Co too low in energy beside many of their compounds, so one that has been made can seem unstable, most of all where that element is among its competing phases.", "r²SCAN can give a metal moments that are too large, or that the real one lacks, and can choose the wrong order."], "caution": "Some of these results are doubtful; see the notes after them.", "values": {"curie_temperature_K": 238, "mean_field_temperature_K": 328, "curie_weiss_temperature_K": 295, "model_keeps_the_order": true, "magnon_bandwidth_meV": 394, "spin_wave_stiffness_meV_Å2": 323, "exchange_stiffness_pJ_per_m": 3.1, "mean_spins_with_what_they_induce_μB": {"Co1": 0.73, "Co2": 1.13}, "chief_couplings": [{"pair": "Co1–Co1", "distance_Å": 3.04, "neighbours": 2, "J_meV": 22.1}, {"pair": "Co2–Co2", "distance_Å": 3.04, "neighbours": 2, "J_meV": 22.3}, {"pair": "Co2–Co2", "distance_Å": 3.99, "neighbours": 3, "J_meV": 4.1}, {"pair": "Co2–Co2", "distance_Å": 5.02, "neighbours": 6, "J_meV": 3.6}, {"pair": "Co2–Co2", "distance_Å": 6.08, "neighbours": 2, "J_meV": -5.8}, {"pair": "Co1–Co2", "distance_Å": 4.27, "neighbours": 12, "J_meV": 2.5}]}, "structure": {"cell": {"a": 6.917, "c": 3.039}, "sites": [["Ta", "3f", 0.3852, 0, 0], ["Co", "1a", 0, 0, 0], ["Co", "2d", "1/3", "2/3", 0.5], ["Ga", "3g", 0.724, 0, 0.5]], "relaxed_in": "r²SCAN", "starting_structure": "a calculated one from the Alexandria database"}, "ground_state": {"method": "r²SCAN", "program": "dft", "energy_above_hull_meV_per_atom": 54, "magnetic_order": "ferromagnetic"}, "notes_on_the_results": {"notes": ["In this calculation it is a metal.", "All of one atom's couplings add up to: Co1 +99.0, Co2 +73.8 meV. The model fades them out between 12 and 24 Å, and each sum is of the faded ones, though the chief couplings are given whole. Couplings that aren't listed change these sums markedly.", "In the model this order is stable against every small turn, so no spiral, canting or other order lies lower.", "Moments this small change their size as they turn, which the model leaves out, so the temperatures may be wrong by a factor of two or more.", "The magnons are from linear spin-wave theory without anisotropy. The higher magnons would be broadened by the electrons' spin flips. The model holds these small moments at a fixed size, so its magnons may be far off.", "The response is on a k-mesh of 784 points, with a smearing of 0.1 eV.", "A metal's distant couplings converge slowly. In our test on 142 metals of up to 16 atoms, by the force theorem, a k-mesh 1.5 times as fine, with the couplings faded out by 36 Å, changed the mean-field temperature by a median 1%. It changed those stiffnesses and magnon speeds that we would give as values by a median 3%, and one in ten by over 14%, and it reversed the order's stability against small turns in 9 of the metals."]}, "run_times": {"this_property": ["r²SCAN single point (9 atoms, 144 k-points, spin-polarised, light settings): 6 s on 4 vCPUs (AMD EPYC).", "r²SCAN single point with exchange couplings (9 atoms, 784 k-points, spin-polarised): 7.2 min on 8 vCPUs (Intel Xeon).", "UppASD, classical Heisenberg Monte Carlo temperature scan with the model's ground state and spin waves (3 spins and 2,016 couplings per cell, supercells of some thousands of spins): 6.1 min on 2 vCPUs (AMD EPYC).", "Together these used 71 vCPU-minutes."]}}